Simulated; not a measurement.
{"formula": "Tl2AlF5", "space_group": "Cmcm", "property": "lattice thermal conductivity", "of": {"temperature_K": 300}, "method": {"name": "the phonons' Boltzmann equation with three-phonon, four-phonon and isotope scattering, and wave-like tunnelling between branches, on forces from r²SCAN", "program": "The DFT code, phono3py 4.13 and FourPhonon 1.3, with our own scripts for the force constants", "known_error": "In our tests near 300 K, some in PBEsol, crystals that were too anharmonic for this method or had imaginary modes came out at 0.3 to 4 times the measured value."}, "notes": ["An element's sites are numbered in the order in which the structure lists them.", "Wavevectors q are in the reciprocal axes of the conventional cell.", "The vibrations are calculated without spin–orbit coupling, which can shift them with such heavy atoms.", "The remaining notes are on the crystal's structure and ground state.", "Without spin–orbit coupling, the gap in r²SCAN of a halide of Tl or Pb is typically about 10% too narrow.", "With spin–orbit coupling a gap in r²SCAN is usually too narrow, so it needn't be nearer the real one than the gap without."], "caution": "Some of these results are doubtful; see the notes after them.", "values": {"conductivity_W_per_m_K": null}, "structure": {"cell": {"a": 8.831, "b": 8.831, "c": 7.456}, "sites": [["Tl", "8g", 0.2494, 0.252, 0.25], ["Al", "4a", 0, 0, 0], ["F", "4c", 0, 0.0042, 0.25], ["F", "8e", 0.203, 0, 0], ["F", "8f", 0, 0.203, 0.5048]], "relaxed_in": "r²SCAN", "starting_structure": "a measured one from the Crystallography Open Database"}, "ground_state": {"method": "r²SCAN", "program": "dft", "energy_above_hull_meV_per_atom": 12, "magnetic_order": "none"}, "notes_on_the_results": {"notes": ["The conductivity isn't settled, since at 300 K the calculated widths of its phonons are on average 20.0% of their frequencies, counting none as over 100%, and we trust this perturbation theory only up to 8%. Without four-phonon scattering, whose calculated rates are unsure once they are so high, the mean width would be 8.7%. The fitted force constants give no imaginary phonon.", "The solution itself came to 0.92 W/(m K), as a mean over directions. That and the figures below may be far off, and count as no values. In our tests, crystals that were too anharmonic mostly came out at 0.4 to 0.9 times their measured conductivities, but CuI at 4 times. The force constants were fitted to the forces in 86 randomly displaced supercells, with Born charges found by perturbation theory with r²SCAN.", "By direction, the solution came to 0.40 W/(m K) along a, 0.42 along b and 1.93 along c.", "The heat capacity is 1.95 MJ/(m³ K). In displacements as large as classical thermal motion's, the cubic forces are 18% of the harmonic ones. The strongest bonds set that figure, which says little of a loosely held atom. Over all the modes, most of which carry little heat, the phonons' widths are on average 20.0% of their frequencies, and would be 8.7% without four-phonon scattering. Four-phonon collisions make 39% of the scattering of those that carry the heat.", "Half of the heat is carried by phonons below 298 cm⁻¹, and nine tenths below 473, in a spectrum that reaches 659. Half is carried by free paths of over 1.2 nm, in modes that hold 10% of the heat capacity. Half is carried by phonons that are faster than 2.4 km/s, and half by those that live longer than 0.56 ps. These medians follow whichever modes still carry the heat, so more scattering can raise them. Those figures are of the mean over directions. In the worst one, half of the heat is carried by modes that hold 3.7% of the heat capacity, and the carriers' velocities have a median component that way of 0.89 km/s, and their lifetimes a median of 0.76 ps. In the best, those are 7.0%, 2.5 km/s and 0.52 ps.", "By frequency, in steps of 50 cm⁻¹ from zero, the shares of the heat are 15, 4, 5, 8, 5, 14, 14, 14, 8 and 9%, with 4% above 500. By branch, counted from the lowest at each wavevector, the first 6 carry 3, 2, 2, 2, 2 and 3%, and the other 42 together 86%.", "These are the 8 modes with the largest shares of the heat on this mesh of 350 wavevectors, each with its number of equivalent wavevectors, its frequency, speed and lifetime, and their joint share: branch 6 at q = (0, 0, 1/7), ×2, 24 cm⁻¹, 3.3 km/s, 4.0 ps, 0.9%; branch 39 at q = (2/5, 2/5, 3/7), ×8, 407 cm⁻¹, 5.3 km/s, 0.60 ps, 0.8%; branch 39 at q = (1/5, 2/5, 3/7), ×8, 413 cm⁻¹, 4.8 km/s, 0.69 ps, 0.7%; branch 39 at q = (2/5, 1/5, 3/7), ×8, 413 cm⁻¹, 4.8 km/s, 0.67 ps, 0.7%; branch 39 at q = (3/5, 2/5, 3/7), ×8, 403 cm⁻¹, 5.6 km/s, 0.45 ps, 0.6%; branch 39 at q = (4/5, 1/5, 3/7), ×8, 397 cm⁻¹, 5.3 km/s, 0.46 ps, 0.6%; branch 39 at q = (3/5, 1/5, 3/7), ×8, 403 cm⁻¹, 5.1 km/s, 0.49 ps, 0.5%; branch 39 at q = (1/5, 3/5, 3/7), ×8, 403 cm⁻¹, 5.2 km/s, 0.47 ps, 0.5%. The modes nearest Γ also stand for the longer waves that the mesh misses, so their shares, and those of the lowest frequencies, depend on the mesh. The four-phonon rates are sampled at random, so the lifetime and share of a mode that is scattered mostly that way can be far off.", "It would be 56% higher without four-phonon scattering, the same with one isotope of each element, and 1% lower by relaxation times, which treat every collision as resisting the flow. Tunnelling between modes gives 33% of it, or 0.30 W/(m K), which is left out of the shares of the heat above. In grains of 100 nm, whose walls scatter every phonon, it is 0.91 W/(m K), or 99% as much. That includes 0.30 W/(m K) of tunnelling, which was calculated again with the walls' scattering added to the modes' widths. Of the heat in those grains, tunnelling aside, half is carried below 297 cm⁻¹ and nine tenths below 473, and the lowest three branches carry 7%. With tunnelling, the conductivity within such a grain is 0.40 W/(m K) along a, 0.41 along b and 1.91 along c. Tunnelling isn't calculated again for the mean values without four-phonon scattering and with one isotope of each element, but is held at 0.30 W/(m K).", "By the fitted force constants, the lowest optical mode at Γ is 8 cm⁻¹, moving the atoms mostly along a, with 81% of its kinetic energy on Tl and 19% on F (12% on F2); and the lowest mode of the waves that double the cell, at the zone-boundary point q = (1, 0, 0), is 4 cm⁻¹, with 90% of its kinetic energy on Tl. Under 40 cm⁻¹ the fit can be off by tens of cm⁻¹, and can hide a weak instability. A mode can be low because its atoms are heavy, so these shares needn't show which atom is held most loosely.", "At 300 K its phonons are strongly damped. Heat then also shifts their frequencies, which is left out, and can change the value by a third or more.", "Its harmonic spectrum, by frozen waves, leaves it unsettled whether any mode is imaginary. The lowest came out at 7i cm⁻¹ at the zone-boundary point q = (1, 0, 0).", "The remaining notes are on the crystal's structure and ground state.", "The crystal's relaxation moved far from the starting structure.", "Its volume ends 6% smaller and its cell's b ends 12% shorter than in the measured structure from which it began, which is beyond the usual error.", "The crystal's structure is within 0.1 Å of space group P4/mmm."]}, "run_times": {"this_property": ["Drawing of randomly displaced supercells: 2 s on 4 vCPUs (AMD EPYC).", "r²SCAN single point, 82 runs: from 5 s (64 atoms, 4 k-points) to 23 s (80 atoms, 2×2×2 k-mesh) on 16 vCPUs (AMD EPYC), summing to 16 min.", "r²SCAN single point, 8 runs: from 13 s to 21 s (both of those: 48 atoms, 4 k-points) on 4 vCPUs (AMD EPYC), summing to 2.3 min.", "r²SCAN DFPT permittivity and Born charges with their ground state (16 atoms, 32 k-points, further k-points of its own for the field's response): 18 s on 16 vCPUs (AMD EPYC).", "phono3py and FourPhonon, phonon Boltzmann transport with three-phonon scattering and randomly sampled four-phonon processes, after a fit of force constants to given forces (16 atoms, 350 three-phonon q-points): 4.7 min on 16 vCPUs (AMD EPYC).", "Together these used 5.7 vCPU-hours."]}}